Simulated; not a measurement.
{"formula": "SrBi4S7", "space_group": "Cm", "property": "relaxed structure and formation energy", "method": {"name": "r²SCAN+rVV10", "program": "dft", "known_error": "On compounds with a large volume per atom in our tests, it missed measured formation enthalpies by 0.06 eV per atom and volumes by 1.7% on average. Its competing phases and elements may have used any of our builds. Put on one zero, their energies agreed within 0.13 meV per atom in nine of ten, but about one magnetic run in fifty ended in another state."}, "notes": ["A learned potential took the relaxation's first steps, and DFT finished it. No distortion of lower symmetry was looked for, except any that an order of spins or orbitals brings, so the crystal may be unstable against one.", "The values with spin–orbit coupling rest on a further run, with no atom moved. All the others leave it out. In our tests on four compounds of Pb, formation energies lay 0.12 eV per atom below measured enthalpies on average without the coupling, and 0.03 below with it.", "The hull is built from a list of measured and predicted phases of these elements, in the same method. Most of those were relaxed by a learned potential and then loosely by DFT, which in a few left the potential's cell as it was.", "Without spin–orbit coupling, which lowers free atoms of Tl, Pb, Bi and Po, the cohesive energy is too high.", "A label such as Bi1 counts that element's sites, in the structure's order.", "The formation energy is relative to fcc Sr (ferromagnetic in r²SCAN+rVV10, unlike the real metal; the moments lower that metal by about 8 meV per Sr atom), rhombohedral Bi and orthorhombic S₈.", "Our list of phases has no other structure of this formula, so none was compared.", "Without spin–orbit coupling, the gap in r²SCAN+rVV10 of a compound of Pb, Bi or Po can be far wider than the real one, as it is in PbTe and Bi₂Te₃.", "With spin–orbit coupling a gap in r²SCAN+rVV10 is usually too narrow, so it needn't be nearer the real one than the gap without."], "caution": "Some of these results are doubtful; see the notes after them.", "structure": {"cell": {"a": 13.95, "b": 4.025, "c": 11.572, "beta": 102.98}, "sites": [["Sr", "2a", 0, 0, 0], ["Bi", "2a", 0.1485, 0, 0.4674], ["Bi", "2a", 0.2497, 0, 0.8687], ["Bi", "2a", 0.4378, 0, 0.5933], ["Bi", "2a", 0.7695, 0, 0.198], ["S", "2a", 0.0708, 0, 0.6774], ["S", "2a", 0.1468, 0, 0.2313], ["S", "2a", 0.3769, 0, 0.0832], ["S", "2a", 0.5137, 0, 0.4023], ["S", "2a", 0.6483, 0, 0.9776], ["S", "2a", 0.808, 0, 0.4601], ["S", "2a", 0.8453, 0, 0.7809]], "relaxed_in": "r²SCAN+rVV10", "before_relaxation": {"source": "a calculated one from the Alexandria database", "space_group": "Cm", "cell": {"a": 14.115, "b": 4.071, "c": 11.832, "beta": 102.59}, "sites": [["Sr", "2a", 0, 0, 0], ["Bi", "2a", 0.1563, 0, 0.4601], ["Bi", "2a", 0.2513, 0, 0.8637], ["Bi", "2a", 0.4456, 0, 0.5813], ["Bi", "2a", 0.7668, 0, 0.1872], ["S", "2a", 0.0762, 0, 0.666], ["S", "2a", 0.1476, 0, 0.2256], ["S", "2a", 0.3741, 0, 0.0766], ["S", "2a", 0.5221, 0, 0.3959], ["S", "2a", 0.6472, 0, 0.9734], ["S", "2a", 0.8126, 0, 0.4533], ["S", "2a", 0.8494, 0, 0.7834]]}}, "values": {"formation_energy_eV_per_atom": -0.765, "energy_above_hull_meV_per_atom": 36, "cohesive_energy_eV_per_atom": 3.57, "band_gap_eV": 1.29, "gap_is_direct": false, "least_direct_gap_eV": 1.45, "density_g_per_cm3": 6.02, "volume_Å3_per_atom": 26.38, "magnetic_order": "none", "formation_energy_with_spin_orbit_eV_per_atom": -0.656, "band_gap_with_spin_orbit_eV": 0.74, "least_direct_gap_with_spin_orbit_eV": 0.91, "dimensions_of_bonding": 3, "is_polar": true, "nearest_neighbours_Å": {"Bi–S": 2.66, "Sr–S": 2.94}, "neighbours": {"Sr": "6 S (5 at 2.94 and 1 at 2.98 Å) [SrS₆ octahedron, angles 74 to 109°]", "Bi1 and Bi4": "6 S at 2.72 to 3.02 Å", "Bi2": "6 S at 2.71 to 2.94 Å [BiS₆ octahedron, angles 83 to 97°]", "Bi3": "7 S (5 at 2.66 to 2.91 and 2 at 3.42 Å)", "S1": "4 Bi (2 at 2.76, 1 at 2.88 and 1 at 2.94 Å)", "S2": "3 Bi (2 at 2.72 and 1 at 2.73 Å) and 1 Sr at 2.98 Å", "S3": "3 Bi (1 at 2.71 and 2 at 2.99 Å) and 2 Sr at 2.94 Å", "S4": "3 Bi (1 at 2.66 and 2 at 2.74 Å)", "S5": "3 Bi (1 at 2.73 and 2 at 2.91 Å) and 2 Sr at 2.94 Å", "S6": "5 Bi (2 at 2.91, 1 at 2.96 and 2 at 3.02 Å)", "S7": "4 Bi (2 at 2.73 and 2 at 3.42 Å) and 1 Sr at 2.94 Å"}, "shortest_distances_of_other_pairs_Å": {"Bi–Bi": 3.97}, "lowest_mixture_of_other_formulas": [{"formula": "Bi2S3", "space_group": "Pnma", "share_of_atoms": 0.521, "formation_energy_eV_per_atom": -0.454, "structure_is_from": "the Materials Project"}, {"formula": "Sr4Bi6S13", "space_group": "P2_1/m", "share_of_atoms": 0.479, "formation_energy_eV_per_atom": -1.178, "structure_is_by_analogy": true}], "energy_above_that_mixture_meV_per_atom": 36}, "notes_on_the_results": {"notes": ["In a separate calculation of its elastic constants at 0 K, a strain lowered the structure's energy, so it came out mechanically unstable. These values are for it undistorted.", "Through its 6 S, Sr shares edges with 2 Sr and 6 Bi, and corners with 7 Bi. Through its 6 to 7 S, each Bi shares faces with 0 to 2 Bi, edges with 0 to 3 Sr and 4 to 7 Bi, and corners with 1 to 2 Sr and 2 to 8 Bi.", "No moments survive from a start with parallel spins.", "The band gap is indirect, from a point near k = (1, 0.25, 0) to the zone-boundary point k = (1, 0, 0). The least direct gap lies at the zone-boundary point k = (1, 0, −0.5). Here k is in the reciprocal axes of the conventional cell."]}, "run_times": {"relaxation_and_ground_state": ["The learned potential PET-MAD, first guess at the structure, which DFT may not use (12 atoms): 18 s on 4 vCPUs (AMD EPYC).", "r²SCAN+rVV10 single point, 2 runs (12 atoms): 8 s (25 k-points) and 18 s (36 k-points, spin-polarised) on 4 vCPUs (AMD EPYC).", "r²SCAN+rVV10 single point (12 atoms, 144 k-points): 10 s on 16 vCPUs (AMD EPYC).", "r²SCAN+rVV10 relaxation (12 atoms, 36 k-points, 8 steps): 14 s on 16 vCPUs (AMD EPYC).", "r²SCAN+rVV10 single point with band energies, 2 runs (12 atoms, 36 k-points): 9 s (bands at 30 k-points) and 13 s (bands at 74 k-points) on 16 vCPUs (AMD EPYC).", "r²SCAN+rVV10 single point with band energies (12 atoms, 36 k-points, bands at 15 k-points): 16 s on 4 vCPUs (AMD EPYC).", "r²SCAN+rVV10+SOC single point with band energies, 2 runs (12 atoms, 25 k-points): 14 s (bands at 12 k-points) and 20 s (with a search for the band edges over many further k-points) on 16 vCPUs (AMD EPYC).", "Together these used 25 vCPU-minutes."]}}